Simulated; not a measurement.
{"formula": "Zr2Pd9Te", "space_group": "P4/mmm", "property": "plasma frequency and Fermi velocity", "method": {"name": "r²SCAN", "program": "The DFT code and BoltzTraP2 26.3.1", "known_error": "In our tests on 28 metals, its plasma frequencies missed the measured ones by 13% in the median and were mostly too high, most of all in the magnets Fe and FeSn, at 1.7 and 2.6 times the measured."}, "notes": ["BoltzTraP2 interpolated the bands from 270 irreducible k-points. The sums over the Fermi surface are at 300 K, without spin–orbit coupling. The plasma frequency is Drude's, unscreened. All electrons are taken to have one mean free path λ, which isn't calculated. Correlations that make electrons heavier are left out."], "structure": {"cell": {"a": 4.008, "c": 12.198}, "sites": [["Zr", "2g", 0, 0, 0.3346], ["Pd", "1c", 0.5, 0.5, 0], ["Pd", "2e", 0, 0.5, 0.5], ["Pd", "2h", 0.5, 0.5, 0.3384], ["Pd", "4i", 0, 0.5, 0.1779], ["Te", "1a", 0, 0, 0]], "relaxed_in": "r²SCAN", "starting_structure": "a calculated one from the Alexandria database"}, "values": {"plasma_frequency_eV": 3.18, "rms_fermi_velocity_1e5_m_per_s": 3.47, "resistivity_times_mean_free_path_1e-16_ohm_m2": 20.8, "lowest_plasma_frequency_eV": 2.0, "highest_plasma_frequency_eV": 3.62, "resistivity_times_mean_free_path_along_best_axis_1e-16_ohm_m2": 16.3, "resistivity_times_mean_free_path_along_worst_axis_1e-16_ohm_m2": 46.5}, "ground_state": {"method": "r²SCAN", "program": "dft", "energy_above_hull_meV_per_atom": 29, "magnetic_order": "none"}, "notes_on_the_results": {"notes": ["The plasma frequency is 3.62 eV in the ab plane and 2.00 along c, with a root mean square of 3.18. On their own k-mesh, these sums have 0.52 states per eV and atom at the Fermi level.", "The resistivity times λ is 16.3 × 10⁻¹⁶ Ω m² in the ab plane and 46.5 along c, with a harmonic mean of 20.8."]}, "run_times": {"this_property": ["r²SCAN single point with band energies (12 atoms, 256 k-points, bands at 50 k-points): 36 s on 4 vCPUs (Intel Xeon).", "r²SCAN single point with band energies, 4 runs (12 atoms, 256 k-points): from 18 s (bands at 115 k-points) to 67 s (bands at 320 k-points) on 16 vCPUs (Intel Xeon), summing to 2.4 min.", "BoltzTraP2, band interpolation and Boltzmann transport, 3 runs (12 atoms, 7 bands): from 3 s (50 irreducible k-points) to 4 s (270 irreducible k-points) on 4 vCPUs (AMD EPYC), summing to 11 s.", "Together these used 42 vCPU-minutes."]}}